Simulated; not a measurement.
{"formula": "CrTeSe4", "space_group": "P2/m", "property": "orbital make-up of the electronic states", "method": {"name": "r²SCAN+rVV10, with Löwdin's projections of the states", "program": "our DFT code", "known_error": "In our tests on 61 crystals, our DFT code and VASP agreed within 0.05 eV on a centre and 1 point on a share nine times in ten, but another choice of orbitals often changes a share by 10 to 60% of itself, and typically moves a centre by 0.1 eV, or by 0.3 for an early metal's d and 0.7 for a metal's p."}, "notes": ["Our DFT code projects the states on free atoms' orbitals, made orthogonal by Löwdin's method, and our own script averages over energy, so counts and shares are approximate.", "A shell's centre is the mean energy of the middle 80% of its filled states, over all its element's atoms, and its marks are the means around their 10% and 90% points. Its count includes its share of the bonds, so a formally empty shell has one too.", "Energies are from the Fermi level, and states are counted down to −17 eV. A shell may have gaps between its marks, so its centre is a mean and needn't be a level. Weight in a distant band can pull a mark far out, and the centre too.", "Densities of states are of both spins, and are converged to about 5%, except beside narrow peaks and in dips. Those at the Fermi level are averaged over about 0.1 eV, so beside a steep edge they take in its tail.", "The rest of the states lies in shells that aren't named, such as most elements' outer s, or in no orbital, as between the atoms. Most metals' empty p shells aren't projected on, so their neighbours' counts and shares take in part of that weight.", "These states are calculated without spin–orbit coupling, which would split Se 4p and Te 5p.", "The remaining notes are on the crystal's structure and ground state.", "Without a U, r²SCAN+rVV10 can turn an insulating sulfide or selenide with moments into a metal, as r²SCAN did GaV₄S₈ in our tests, though most such metals had no gap in HSE06 either.", "r²SCAN+rVV10 can give a metal moments that are too large, or that the real one lacks, and can choose the wrong order."], "caution": "The crystal's structure or ground state is in some doubt; see the notes after the results.", "values": {"filled_shells": {"Cr 3d": {"electrons_per_atom": 4.8, "centre_eV": -2.14, "lower_mark_eV": -4.7, "upper_mark_eV": -1.0}, "Te 5s": {"electrons_per_atom": 1.9, "centre_eV": -12.04, "lower_mark_eV": -15.3, "upper_mark_eV": -4.7}, "Te 5p": {"electrons_per_atom": 3.2, "centre_eV": null, "lower_mark_eV": null, "upper_mark_eV": -2.5}, "Se 4p": {"electrons_per_atom": 4.4, "centre_eV": -2.73, "lower_mark_eV": -5.4, "upper_mark_eV": -0.8}}, "states_at_the_fermi_level_per_eV_per_atom": 0.27, "mean_states_per_eV_per_atom_in_ranges_from_the_fermi_level": {"−1.5 to 0 eV": 0.71, "−0.3 to 0 eV": 0.32, "0 to 0.3 eV": 0.2, "0 to 1.5 eV": 0.14}, "shares_at_the_fermi_level_percent": {"Se 4p": 76, "Cr 3d": 12, "Te 5s": 8, "Te 5p": 2, "the rest": 3}, "states_at_the_fermi_level_per_eV_per_atom_of_its_element": {"Cr 3d": 0.2, "Te 5s": 0.12, "Te 5p": 0.029, "Se 4p": 0.3}}, "structure": {"cell": {"a": 5.856, "b": 3.732, "c": 6.569, "beta": 91.85}, "sites": [["Cr", "1a", 0, 0, 0], ["Te", "1f", 0, 0.5, 0.5], ["Se", "2m", 0.2635, 0, 0.3108], ["Se", "2n", 0.2446, 0.5, 0.8597]], "relaxed_in": "r²SCAN+rVV10", "starting_structure": "a calculated one from the Alexandria database"}, "ground_state": {"method": "r²SCAN+rVV10", "program": "our DFT code", "energy_above_hull_meV_per_atom": 13, "magnetic_order": "ferromagnetic", "kind_of_order_is_decided_in_this_method": false}, "notes_on_the_results": {"notes": ["Part of Te 5p lies far down, among the s bands, which pull its lower mark down to −11.7 eV, and can pull its centre too, which comes out at −5.37 eV, so neither is given as a value.", "Within 1.5 eV of the Fermi level the density of states, per eV and atom and averaged over about 0.1 eV, is highest (1.22) at −1.40 eV. Unaveraged, it is under 0.002, as in a gap or a very light band, from about +0.78 to +1.18 eV.", "The remaining notes are on the crystal's structure and ground state.", "The magnetic order is undecided, since the lowest states are too close to rank with confidence."]}, "run_times": {"this_property": ["Our DFT code, r²SCAN+rVV10 single point with density of states (6 atoms, 360 k-points, 1,980-point k-mesh for the density of states, spin-polarised): 50 s on 16 vCPUs (AMD EPYC)."]}}